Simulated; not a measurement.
{"material": "amorphous Ge₀.₉La₀.₁O₁.₄₂N₀.₃₅ on Si₃Ge", "family": "amorphous insulators on silicon, germanium and other cubic channels", "design": {"channel": "Si3Ge", "host": "Ge", "guest": "La", "share": 0.1, "nitrogen": 0.2}, "what": "one cell of amorphous Ge₀.₉La₀.₁O₁.₄₂N₀.₃₅", "formula": "La4Ge36N14O57", "method": "Quenched from the melt with the learned potential PET-MAD, which also gave the vibrations, and relaxed with its cell in r²SCAN (our DFT code). The gap with vibrations is from one snapshot, so its difference from the gap at rest is noisy. A gap is at Γ. It passes over one filled level for every 20 anions, and up to as many empty ones that are spread over fewer than ten atoms. The optical permittivity is from r²SCAN in VASP.", "check_against_measurements": {"summary": "This method failed its check, against internal photoemission from one group on 12 channels and photoemission from seven groups on silicon. Between channels, a change in the insulator's conduction edge over the channel's valence edge was 0.68 eV off (root mean square), where 0.5 was allowed and predicting no change gives 0.70. A change of insulator was 0.69 eV off for electrons, against 0.64, and 0.87 for holes, against 0.92. Without silica, both were about twice as far off as predicting no change. Against internal photoemission, the conduction edges of insulators other than silica lay 0.5 eV too low on silicon, on average, and 0.5 eV too high on germanium. Barriers for holes were 0.7 eV too high on average, and Al₂O₃'s and HfO₂'s on silicon 0.9 to 2.3 eV too high. Nine of the alloy channels weren't compared, SiGe among them. The channel's gap, which the barrier for electrons subtracts, is unchecked, as are the density, the permittivity and the bonds.", "properties": {}}, "caveats": ["By our own rule, a cell is partly crystallised if its cations' strongest Bragg peak is over half a perfect crystal's. Glassy ones have 0.15 to 0.4 of it, and some lie between.", "The hybrid's gaps of these glasses can miss those of real films by about 2 eV either way. Silica's is 9.9 eV against a measured 8.9 (Afanas'ev and Stesmans, 2000)."], "quench_ps": 15.0, "partly_crystallised": false, "density_g_cm3": 4.309, "optical_permittivity_zz": 3.264, "gap_ev": {"r2scan": 2.899, "hse06": 3.908, "dielectric_dependent_pbe0": 5.176, "dielectric_dependent_pbe0_with_vibrations": 4.781}, "cations": {"Ge": {"anions_around": 4.028, "median_bond_angstrom": 1.774}, "La": {"anions_around": 7.5, "median_bond_angstrom": 2.579}}, "largest_force_left_ev_angstrom": 0.042, "structure_from_learned_potential": {"lattice_angstrom": [[11.814, 0.0, 0.0], [0.0, 11.814, 0.0], [0.0, 0.0, 11.814]], "sites_fractional": [["O", 0.1594, 0.4893, 0.9521], ["Ge", 0.7037, 0.533, 0.702], ["O", 0.1907, 0.3778, 0.2032], ["N", 0.0919, 0.0957, 0.5189], ["Ge", 0.943, 0.7162, 0.3304], ["O", 0.5193, 0.1642, 0.2947], ["Ge", 0.2339, 0.4704, 0.5828], ["O", 0.6088, 0.1991, 0.0858], ["O", 0.5124, 0.9983, 0.1298], ["Ge", 0.9667, 0.158, 0.5797], ["O", 0.2931, 0.6069, 0.5371], ["La", 0.4663, 0.0718, 0.9627], ["O", 0.1479, 0.4076, 0.4776], ["Ge", 0.2522, 0.2758, 0.1181], ["O", 0.4829, 0.2397, 0.7801], ["O", 0.5204, 0.6506, 0.9515], ["O", 0.1344, 0.725, 0.6716], ["Ge", 0.0552, 0.4775, 0.205], ["Ge", 0.6604, 0.5292, 0.2501], ["O", 0.7943, 0.2494, 0.806], ["O", 0.6607, 0.1164, 0.6611], ["Ge", 0.6077, 0.0881, 0.1951], ["Ge", 0.0475, 0.919, 0.8355], ["O", 0.7325, 0.0315, 0.2423], ["Ge", 0.9668, 0.9523, 0.1872], ["O", 0.1443, 0.5952, 0.1778], ["N", 0.012, 0.8351, 0.2733], ["O", 0.8036, 0.7306, 0.3887], ["Ge", 0.0101, 0.728, 0.5944], ["Ge", 0.8222, 0.1079, 0.3479], ["O", 0.9373, 0.422, 0.855], ["O", 0.5939, 0.8143, 0.4784], ["La", 0.9291, 0.4589, 0.4588], ["N", 0.7434, 0.6253, 0.8215], ["O", 0.3407, 0.9998, 0.3607], ["Ge", 0.6417, 0.7634, 0.6097], ["O", 0.9719, 0.8729, 0.5623], ["Ge", 0.1431, 0.0736, 0.0118], ["N", 0.8826, 0.0639, 0.671], ["Ge", 0.4382, 0.8605, 0.7517], ["O", 0.974, 0.6393, 0.9261], ["Ge", 0.8392, 0.9497, 0.5777], ["Ge", 0.536, 0.3274, 0.1096], ["N", 0.1867, 0.8464, 0.481], ["O", 0.7344, 0.2256, 0.314], ["O", 0.5851, 0.455, 0.7392], ["N", 0.6943, 0.8057, 0.9785], ["Ge", 0.1204, 0.9553, 0.5637], ["Ge", 0.289, 0.6274, 0.163], ["O", 0.3384, 0.2548, 0.396], ["O", 0.9145, 0.6581, 0.6804], ["O", 0.1376, 0.8423, 0.9245], ["O", 0.6768, 0.621, 0.5847], ["Ge", 0.3766, 0.1292, 0.3149], ["O", 0.3868, 0.8615, 0.891], ["O", 0.2824, 0.0458, 0.9831], ["O", 0.3254, 0.6955, 0.2852], ["N", 0.3751, 0.4537, 0.8538], ["O", 0.6478, 0.8204, 0.2277], ["O", 0.9488, 0.5759, 0.2807], ["N", 0.7223, 0.5942, 0.1296], ["O", 0.2838, 0.7555, 0.078], ["O", 0.8701, 0.9218, 0.0789], ["Ge", 0.7672, 0.1074, 0.7701], ["O", 0.9483, 0.0809, 0.2683], ["O", 0.5871, 0.6235, 0.3398], ["Ge", 0.4564, 0.5176, 0.9674], ["Ge", 0.5174, 0.129, 0.6832], ["Ge", 0.8857, 0.3455, 0.7459], ["N", 0.906, 0.8506, 0.8422], ["O", 0.7955, 0.9946, 0.4459], ["O", 0.7414, 0.4533, 0.3624], ["O", 0.0003, 0.3747, 0.3025], ["O", 0.0363, 0.0489, 0.9101], ["O", 0.4667, 0.0091, 0.7553], ["Ge", 0.0121, 0.4985, 0.9537], ["Ge", 0.885, 0.6959, 0.823], ["Ge", 0.2682, 0.7781, 0.9335], ["La", 0.2313, 0.8641, 0.2758], ["O", 0.1039, 0.9928, 0.1336], ["N", 0.5705, 0.3996, 0.2393], ["O", 0.3561, 0.8278, 0.6382], ["O", 0.5709, 0.3262, 0.4831], ["N", 0.7173, 0.0293, 0.8874], ["N", 0.3713, 0.3854, 0.6085], ["O", 0.3759, 0.5286, 0.0935], ["O", 0.2647, 0.1598, 0.2169], ["O", 0.4415, 0.147, 0.5603], ["O", 0.5637, 0.4193, 0.998], ["Ge", 0.6903, 0.7361, 0.1133], ["Ge", 0.4524, 0.3862, 0.7413], ["Ge", 0.8019, 0.9184, 0.9438], ["Ge", 0.628, 0.7141, 0.8715], ["N", 0.5628, 0.7737, 0.7428], ["O", 0.9005, 0.2095, 0.4524], ["O", 0.9829, 0.2918, 0.6475], ["O", 0.7566, 0.8504, 0.6442], ["N", 0.1552, 0.4802, 0.7088], ["O", 0.3947, 0.2763, 0.0708], ["Ge", 0.251, 0.7433, 0.5743], ["Ge", 0.429, 0.2874, 0.5089], ["O", 0.2861, 0.6622, 0.8465], ["O", 0.1269, 0.9531, 0.7147], ["Ge", 0.6465, 0.3324, 0.357], ["La", 0.1235, 0.2394, 0.3639], ["Ge", 0.2348, 0.5197, 0.8263], ["Ge", 0.6583, 0.751, 0.3599], ["O", 0.1442, 0.2233, 0.0309], ["O", 0.9739, 0.4474, 0.0848], ["O", 0.0038, 0.6582, 0.465], ["O", 0.8095, 0.4387, 0.6531]]}, "structure_after_r2scan": {"lattice_angstrom": [[11.657, -0.152, -0.063], [-0.152, 11.793, 0.034], [-0.063, 0.034, 11.997]], "sites_fractional": [["O", 0.1587, 0.4854, 0.9486], ["Ge", 0.7057, 0.5351, 0.7042], ["O", 0.1895, 0.3794, 0.2012], ["N", 0.0982, 0.099, 0.5232], ["Ge", 0.9381, 0.7148, 0.3323], ["O", 0.5219, 0.164, 0.2906], ["Ge", 0.234, 0.4695, 0.582], ["O", 0.6136, 0.2028, 0.0869], ["O", 0.516, 0.9985, 0.1232], ["Ge", 0.9727, 0.1604, 0.5823], ["O", 0.2899, 0.6084, 0.5339], ["La", 0.4687, 0.0748, 0.9595], ["O", 0.1468, 0.405, 0.4775], ["Ge", 0.2523, 0.2793, 0.1185], ["O", 0.4836, 0.2388, 0.7768], ["O", 0.5172, 0.6497, 0.9503], ["O", 0.1333, 0.7232, 0.6698], ["Ge", 0.0509, 0.4777, 0.2046], ["Ge", 0.6613, 0.5321, 0.2548], ["O", 0.7944, 0.2478, 0.8017], ["O", 0.6604, 0.1125, 0.6601], ["Ge", 0.6097, 0.0895, 0.1923], ["Ge", 0.0497, 0.9203, 0.8346], ["O", 0.7338, 0.0345, 0.2445], ["Ge", 0.9664, 0.9523, 0.19], ["O", 0.143, 0.5956, 0.1744], ["N", 0.0101, 0.8328, 0.2723], ["O", 0.7986, 0.7335, 0.3879], ["Ge", 0.0056, 0.7294, 0.5954], ["Ge", 0.825, 0.1095, 0.3497], ["O", 0.9334, 0.4239, 0.8553], ["O", 0.5886, 0.8113, 0.4795], ["La", 0.9328, 0.4523, 0.4595], ["N", 0.7431, 0.6256, 0.8245], ["O", 0.3391, 0.9995, 0.3552], ["Ge", 0.6372, 0.7627, 0.6106], ["O", 0.9718, 0.8747, 0.5618], ["Ge", 0.1444, 0.0733, 0.0135], ["N", 0.8855, 0.0641, 0.6702], ["Ge", 0.4387, 0.8593, 0.754], ["O", 0.9785, 0.6403, 0.9264], ["Ge", 0.8394, 0.9514, 0.5765], ["Ge", 0.5397, 0.3294, 0.1094], ["N", 0.1878, 0.8486, 0.4829], ["O", 0.74, 0.2288, 0.3182], ["O", 0.5865, 0.4539, 0.7431], ["N", 0.6941, 0.805, 0.9804], ["Ge", 0.1242, 0.9572, 0.5657], ["Ge", 0.2907, 0.6242, 0.1571], ["O", 0.341, 0.254, 0.3945], ["O", 0.9116, 0.6621, 0.6858], ["O", 0.1389, 0.8418, 0.9223], ["O", 0.6728, 0.6212, 0.5887], ["Ge", 0.3768, 0.1307, 0.3124], ["O", 0.3882, 0.8605, 0.8909], ["O", 0.2842, 0.0458, 0.9853], ["O", 0.3322, 0.6917, 0.2775], ["N", 0.3735, 0.4502, 0.8512], ["O", 0.6376, 0.821, 0.2302], ["O", 0.9503, 0.5744, 0.2849], ["N", 0.725, 0.6018, 0.138], ["O", 0.2852, 0.7513, 0.0733], ["O", 0.8654, 0.9237, 0.0833], ["Ge", 0.7697, 0.1045, 0.7677], ["O", 0.9528, 0.0801, 0.2728], ["O", 0.5816, 0.6197, 0.3426], ["Ge", 0.4553, 0.5138, 0.9653], ["Ge", 0.5163, 0.1283, 0.682], ["Ge", 0.8861, 0.3477, 0.7442], ["N", 0.9056, 0.8519, 0.8463], ["O", 0.7949, 0.9966, 0.4466], ["O", 0.7424, 0.4557, 0.3654], ["O", 0.9987, 0.3726, 0.3003], ["O", 0.0392, 0.0487, 0.9089], ["O", 0.4643, 0.0094, 0.7563], ["Ge", 0.0106, 0.4988, 0.955], ["Ge", 0.886, 0.6978, 0.8271], ["Ge", 0.2677, 0.7743, 0.9313], ["La", 0.2317, 0.8541, 0.2786], ["O", 0.1039, 0.9921, 0.1334], ["N", 0.5734, 0.399, 0.2383], ["O", 0.3589, 0.8273, 0.6381], ["O", 0.573, 0.3239, 0.4807], ["N", 0.7197, 0.0294, 0.8863], ["N", 0.3722, 0.3857, 0.6068], ["O", 0.3741, 0.5243, 0.0887], ["O", 0.2636, 0.1635, 0.2169], ["O", 0.4381, 0.147, 0.5612], ["O", 0.5668, 0.4214, 0.9981], ["Ge", 0.6864, 0.7413, 0.117], ["Ge", 0.451, 0.3849, 0.7405], ["Ge", 0.8026, 0.9199, 0.9458], ["Ge", 0.628, 0.7134, 0.873], ["N", 0.563, 0.7734, 0.7448], ["O", 0.9088, 0.2096, 0.4529], ["O", 0.982, 0.2965, 0.6459], ["O", 0.7553, 0.8513, 0.6427], ["N", 0.1537, 0.4766, 0.7052], ["O", 0.3958, 0.2781, 0.0712], ["Ge", 0.2499, 0.7435, 0.5745], ["Ge", 0.4287, 0.2876, 0.5095], ["O", 0.2845, 0.6602, 0.8439], ["O", 0.1296, 0.9534, 0.7152], ["Ge", 0.6469, 0.3314, 0.3556], ["La", 0.1224, 0.2366, 0.3603], ["Ge", 0.2326, 0.5162, 0.8233], ["Ge", 0.651, 0.7508, 0.361], ["O", 0.1444, 0.2228, 0.0311], ["O", 0.9692, 0.4486, 0.084], ["O", 0.9952, 0.6585, 0.4688], ["O", 0.8103, 0.4422, 0.6538]]}, "run_times": ["r²SCAN and HSE06 on the channel's crystal in our DFT code (8 atoms): 120 s on 16 vCPUs (Intel Xeon).", "melt, quench and vibrations of the glass with PET-MAD, 6 runs (111 atoms): 2,369 to 2,764 s each on 4 vCPUs (AMD EPYC).", "r²SCAN relaxation of the glass in our DFT code, 6 runs (111 atoms): 261 to 869 s each on 16 vCPUs (AMD EPYC, Intel Xeon).", "levels of the glass in our DFT code, once with HSE06 and twice with dielectric-dependent PBE0, 6 runs (111 atoms): 520 to 758 s each on 16 vCPUs (AMD EPYC, Intel Xeon).", "melt and quench of the insulator on the channel with PET-MAD, 10 runs (233 atoms): 593 to 1,568 s each on 16 vCPUs (AMD EPYC, Intel Xeon).", "r²SCAN relaxation of the stack in our DFT code, 10 runs (233 atoms): 239 to 787 s each on 16 vCPUs (AMD EPYC, Intel Xeon)."]}